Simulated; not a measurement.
{"formula": "Rb3Pm2TmSe6", "space_group": "C2/m", "property": "band gap", "method": {"name": "HSE06, without phonons or spin–orbit coupling", "program": "our DFT code", "known_error": "In our tests on six semiconductors with 4f electrons in the core, HSE06's gap was narrower than the measured one, mostly an edge of absorption, by 0.35 eV on average and by up to 0.6."}, "notes": ["HSE06's band edges were sought on its k-mesh, at points where the ground state's bands lie at or near their edges, and where its own levels pointed to a narrower gap. So a place that symmetry doesn't fix is usually taken from those bands, and is only rough.", "Real 4f levels can lie within the gap, and absorb light below it.", "Coordinates of k are in the reciprocal axes of the conventional cell.", "The remaining notes are on the crystal's structure and ground state.", "Pm and Tm are calculated as trivalent, with their 4f electrons held in the core, so those moments and levels are left out. Their PAW files are pslibrary's, regenerated with an added f projector that was set by agreement with VASP.", "Tm's empty 4f level may really lie below the conduction band, and narrow the gap."], "values": {"band_gap_eV": 2.67, "gap_type": "indirect", "valence_top_at": "Γ", "conduction_bottom_at": "zone-boundary point k = (0, 1, 0)", "least_direct_gap_eV": 3.14, "least_direct_gap_at": "near k = (0.5, 0.39, −0.47)"}, "structure": {"cell": {"a": 7.359, "b": 12.747, "c": 8.274, "beta": 107.26}, "sites": [["Rb", "2a", 0, 0, 0], ["Rb", "4g", 0, 0.3309, 0], ["Pm", "4h", 0, 0.1664, 0.5], ["Tm", "2d", 0, 0.5, 0.5], ["Se", "4i", 0.2434, 0, 0.7003], ["Se", "8j", 0.2282, 0.3382, 0.6994]], "relaxed_in": "r²SCAN+rVV10", "starting_structure": "a calculated one from the Alexandria database"}, "ground_state": {"method": "r²SCAN+rVV10", "program": "our DFT code", "energy_above_hull_meV_per_atom": 4, "band_gap_eV": 2.2, "magnetic_order_without_4f_moments": "none"}, "run_times": {"this_property": ["Our DFT code, HSE06 single point with band energies (12 atoms, 3×3×3 k-mesh, bands at 6 k-points): 2.8 min on 16 vCPUs (Intel Xeon)."]}}